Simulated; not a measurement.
{"formula": "ScZrGaAl", "space_group": "P2/m", "property": "plasma frequency and Fermi velocity", "method": {"name": "r²SCAN", "program": "The DFT code and BoltzTraP2 26.3.1", "known_error": "In our tests on 28 metals, its plasma frequencies missed the measured ones by 13% in the median and were mostly too high, most of all in the magnets Fe and FeSn, at 1.7 and 2.6 times the measured."}, "notes": ["BoltzTraP2 interpolated the bands from 944 irreducible k-points. The sums over the Fermi surface are at 300 K, without spin–orbit coupling. The plasma frequency is Drude's, unscreened. All electrons are taken to have one mean free path λ, which isn't calculated. Correlations that make electrons heavier are left out.", "These are the figures of the magnetic order that is given, and can change much with that order."], "caution": "The crystal's structure or ground state is in some doubt; see the notes after the results.", "values": {"plasma_frequency_eV": 3.81, "rms_fermi_velocity_1e5_m_per_s": 4.31, "resistivity_times_mean_free_path_1e-16_ohm_m2": 15.5, "lowest_plasma_frequency_eV": 3.7, "highest_plasma_frequency_eV": 3.99, "resistivity_times_mean_free_path_along_best_axis_1e-16_ohm_m2": 14.9, "resistivity_times_mean_free_path_along_worst_axis_1e-16_ohm_m2": 16.4}, "structure": {"cell": {"a": 5.102, "b": 3.026, "c": 5.116, "beta": 106.68}, "sites": [["Sc", "1a", 0, 0, 0], ["Zr", "1g", 0.5, 0, 0.5], ["Ga", "1e", 0.5, 0.5, 0], ["Al", "1f", 0, 0.5, 0.5]], "relaxed_in": "r²SCAN", "starting_structure": "a calculated one from the Alexandria database"}, "ground_state": {"method": "r²SCAN", "program": "dft", "energy_above_hull_meV_per_atom": 108, "magnetic_order": "antiferromagnetic"}, "notes_on_the_results": {"notes": ["The plasma frequency is 3.99 eV along [101], 3.73 along b and 3.70 along [10−1], with a root mean square of 3.81. On their own k-mesh, these sums have 0.57 states per eV and atom at the Fermi level.", "The resistivity times λ is 14.9 × 10⁻¹⁶ Ω m² along b, 15.3 at 4° from [101] and 16.4 at 3° from [10−1], with a harmonic mean of 15.5.", "The remaining notes are on the crystal's structure and ground state.", "DFT often gives a metal weak moments that the real one lacks, so this one's may not be real."]}, "run_times": {"this_property": ["r²SCAN single point with band energies, 5 runs (8 atoms, 1,344 k-points, spin-polarised): from 31 s (bands at 320 k-points) to 65 s (bands at 366 k-points) on 16 vCPUs, summing to 3.5 min.", "BoltzTraP2, band interpolation and Boltzmann transport, 3 runs (8 atoms, 14 bands): from 8 s (143 irreducible k-points) to 9 s (944 irreducible k-points) on 4 vCPUs (AMD EPYC), summing to 26 s.", "Together these used 59 vCPU-minutes."]}}